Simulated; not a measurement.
{"material": "amorphous Ti₆₃Al₂₀La₁₇ oxide", "nominal_atomic_percent": {"Al": 7.1, "La": 6.04, "O": 64.48, "Ti": 22.38}, "how_its_cells_were_made": "The learned potential PET-MAD-S 1.6 cooled 6 melts of about 100 atoms (starting temperature 2800 to 3500 K) at 62 to 78 K/ps, with its pressure corrected to DFT's, to 45% of their starting temperature, and then to 300 K in a few ps. VASP, in r²SCAN+rVV10 without spin, then relaxed each glass's atoms and volume at 0 K. Springs kept the hot anions from pairing. So fast a quench leaves more disorder than a real glass has, and the composition may really crystallise or unmix.", "cell": "Number 5 of 6. One cell's values scatter about the glass's.", "atoms_in_the_cell": {"Al": 8, "La": 6, "O": 65, "Ti": 22}, "structure": {"method": "A learned potential's quench, last relaxed in r²SCAN+rVV10 by our DFT code.", "cubic_cell_side_angstrom": 10.639, "positions_angstrom": {"Al": [[2.5, 7.53, 1.16], [2.26, 9.91, 6.42], [2.19, 6.97, 7.56], [8.0, 6.35, 9.3], [5.7, 7.25, 0.82], [8.56, 10.05, 8.68], [9.24, 1.08, 0.59], [0.11, 6.1, 9.85]], "La": [[7.22, 4.69, 3.51], [0.86, 9.44, 9.3], [5.8, 4.98, 7.01], [4.09, 1.75, 8.76], [9.24, 7.18, 6.34], [5.14, 8.4, 8.46]], "O": [[6.2, 8.88, 1.15], [6.94, 9.81, 9.27], [1.8, 2.86, 8.84], [8.7, 1.91, 5.21], [7.49, 10.06, 3.54], [5.27, 4.43, 0.86], [8.54, 0.61, 7.35], [1.7, 5.24, 7.38], [6.08, 1.78, 10.14], [3.0, 6.14, 4.89], [6.16, 3.12, 5.4], [2.92, 7.58, 2.84], [0.45, 1.3, 4.68], [6.34, 6.74, 9.96], [7.98, 3.41, 1.37], [2.32, 9.19, 0.64], [5.43, 0.68, 4.46], [10.01, 3.25, 3.21], [1.23, 3.76, 5.17], [8.97, 2.3, 9.81], [7.91, 7.38, 4.28], [5.17, 8.43, 3.83], [0.04, 4.37, 10.48], [7.76, 4.6, 9.7], [9.19, 5.55, 2.22], [9.6, 9.63, 5.18], [2.17, 0.67, 2.46], [9.62, 5.59, 8.44], [0.87, 5.9, 3.52], [5.85, 2.7, 2.64], [8.9, 4.78, 5.25], [7.71, 3.39, 7.54], [0.83, 0.02, 7.08], [0.18, 8.31, 3.2], [4.0, 7.01, 0.35], [3.5, 0.51, 6.16], [2.79, 8.76, 7.68], [2.66, 4.65, 10.46], [2.73, 9.11, 4.91], [3.48, 2.35, 0.65], [9.44, 8.71, 8.05], [3.68, 2.85, 4.02], [10.38, 3.07, 7.1], [5.15, 3.97, 9.09], [3.56, 3.18, 6.75], [3.75, 5.08, 2.73], [3.92, 6.3, 8.22], [7.55, 0.72, 1.27], [1.93, 0.88, 10.26], [9.55, 10.42, 10.1], [4.93, 0.36, 1.8], [4.44, 10.32, 10.02], [9.26, 6.93, 10.54], [0.92, 6.8, 0.88], [9.96, 0.41, 2.31], [5.6, 5.79, 4.84], [5.71, 1.37, 7.15], [1.24, 7.15, 9.03], [7.29, 6.69, 7.64], [6.09, 6.57, 2.39], [8.67, 8.47, 1.99], [1.87, 3.39, 2.33], [5.51, 9.08, 6.36], [0.08, 2.19, 1.0], [1.08, 7.47, 6.08]], "Ti": [[6.95, 8.28, 3.12], [6.31, 0.92, 2.76], [3.06, 0.2, 0.9], [6.54, 3.48, 10.55], [1.64, 7.57, 4.3], [4.6, 9.75, 5.06], [7.3, 1.94, 6.58], [2.1, 4.69, 3.81], [9.94, 7.11, 1.76], [6.18, 10.51, 0.14], [9.2, 3.65, 8.68], [9.4, 9.64, 3.28], [9.68, 3.88, 1.46], [10.0, 0.51, 6.04], [4.08, 3.33, 2.16], [4.14, 5.34, 9.93], [4.49, 2.13, 5.47], [9.94, 3.37, 5.16], [1.66, 2.93, 0.01], [4.44, 6.6, 3.73], [0.77, 1.7, 2.9], [1.68, 3.6, 7.07]]}}, "density": {"method": "The volume that VASP's r²SCAN+rVV10 gave after the learned potential's quench.", "known_error": "It was 4% from the measured density (root mean square) in 45 oxide glasses and dense films.", "g_per_cm3": 4.33}, "thermal_conductivity": {"method": "Calculated by the harmonic theory of Allen and Feldman, in r²SCAN+rVV10 without spin, by our plane-wave PAW DFT code. That relaxed the cell's atoms again at its volume, to 0.003 eV/Å, and found its force constants by perturbation theory, at 500 eV and Γ. They were interpolated to 4×4×4 wavevectors, with the long-ranged forces of the Born charges. A mode's diffusivity sums its couplings to the others by the heat flux, and we gave that sum's delta function a Gaussian's standard deviation of 1.2 meV, which is four spacings of the lower half of the modes. The modes have Bose–Einstein statistics, and the structure is frozen at every temperature. Anharmonicity, the long free paths of sound waves, any electrons' heat and a film's interfaces are left out.", "known_error": "It usually reads low, and it failed its check on films. For about 55 bulk oxide glasses at room temperature, it gave a median 0.8 of the measured value, and 0.65 to 1.1 for eight in ten. About a quarter of those were measured as diffusivities, which we multiplied by our own heat capacities. For 19 oxide and nitride films the median was 0.8 too, but that range was 0.5 to 1.6, and it predicted the changes between one laboratory's films no better than assuming none. In–Zn and In–Ga–Zn oxides read 0.45 to 0.75, and no oxide of Hf or Zr could be checked. Other temperatures are nearly unchecked, and the cold values can be much lower still, as Si₃N₄'s was at 100 K.", "at_300_k_w_per_m_k": 1.07, "along_x_y_and_z_at_300_k_w_per_m_k": [1.11, 1.07, 1.05], "by_temperature_w_per_m_k": {"100 K": 0.458, "150 K": 0.689, "200 K": 0.861, "250 K": 0.985, "300 K": 1.07, "400 K": 1.19, "500 K": 1.25, "600 K": 1.29}}, "dielectric_response": {"method": "Perturbation theory in r²SCAN+rVV10 by our DFT code, on a shifted 2×2×2 mesh, with the ions' part from the harmonic modes at Γ. One soft mode can dominate that part in a cell.", "known_error": "These weren't themselves checked against measurements. In 356 oxide cells both constants were a median 2% above those of a method in VASP, whose static constant erred by about 25% against measured oxides. That one was 1.6 to 1.8 times too high for five of nine films with much La or Zr, and only 0.4 to 0.6 of the four highest measured constants, those of Nb₂O₅, SrTa₂O₆, LaLuO₃ and a bismuth borate.", "electronic_dielectric_constant": 4.66, "static_dielectric_constant": 22.4, "mean_born_charges_e": {"Al": 3.16, "La": 4.38, "O": -2.44, "Ti": 4.87}}, "run_times": ["r²SCAN+rVV10 relaxation, perturbation theory with a field and Allen–Feldman sums in our DFT code (101 atoms): 502 s on 16 vCPUs (AMD EPYC)."]}